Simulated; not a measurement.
{"formula": "BaLaCuS3", "space_group": "Cmcm", "property": "relaxed structure and formation energy", "method": {"name": "r²SCAN+rVV10", "program": "dft"}, "notes": ["A learned potential took the relaxation's first steps, and DFT finished it. No distortion of lower symmetry was looked for, except any that an order of spins or orbitals brings, so the crystal may be unstable against one.", "The hull is built from a list of measured and predicted phases of these elements, in the same method. Most of those were relaxed by a learned potential and then loosely by DFT, which in a few left the potential's cell as it was.", "In our tests the cohesive energies of 22 transition metals missed by 0.4 eV per atom on average, and a compound carries its elements' errors in proportion.", "A label such as S1 counts that element's sites, in the structure's order.", "The formation energy is relative to bcc Ba, double hcp La, fcc Cu and orthorhombic S₈.", "r²SCAN+rVV10 puts Cu's and Ag's filled d levels too high, so such a compound's gap is typically 0.6 to 1.1 eV too narrow, and can close."], "structure": {"cell": {"a": 4.13, "b": 13.39, "c": 10.76}, "sites": [["Ba", "4c", 0, 0.2563, 0.25], ["La", "4a", 0, 0, 0], ["Cu", "4c", 0, 0.5333, 0.25], ["S", "4c", 0, 0.9338, 0.25], ["S", "8f", 0, 0.3631, 0.5758]], "relaxed_in": "r²SCAN+rVV10", "before_relaxation": {"source": "a calculated one from the Alexandria database", "space_group": "Cmcm", "cell": {"a": 4.155, "b": 13.597, "c": 10.833}, "sites": [["Ba", "4c", 0, 0.2545, 0.25], ["La", "4a", 0, 0, 0], ["Cu", "4c", 0, 0.5305, 0.25], ["S", "4c", 0, 0.9322, 0.25], ["S", "8f", 0, 0.3659, 0.5765]]}}, "values": {"formation_energy_eV_per_atom": -1.999, "energy_above_hull_meV_per_atom": 19, "cohesive_energy_eV_per_atom": 5.3, "band_gap_eV": 1.55, "gap_is_direct": false, "least_direct_gap_eV": 1.73, "density_g_per_cm3": 4.87, "volume_Å3_per_atom": 24.79, "magnetic_order": "none", "dimensions_of_bonding": 3, "is_polar": false, "nearest_neighbours_Å": {"Cu–S": 2.33, "La–S": 2.83, "Ba–S": 3.15}, "neighbours": {"Ba": "8 S (2 at 3.15, 4 at 3.21 and 2 at 3.79 Å) and 3 Cu (2 at 3.63 and 1 at 3.71 Å) [1 more S at 4.32 Å]", "La": "6 S (2 at 2.83 and 4 at 2.88 Å) and 4 Cu at 3.42 Å [LaS₆ octahedron, angles 86 to 94°]", "Cu": "4 S (2 at 2.33 and 2 at 2.46 Å) and 4 La at 3.42 Å [CuS₄ tetrahedron, angles 107 to 114°]", "S1": "2 Cu at 2.46 Å (114° apart), 2 La at 2.83 Å and 2 Ba at 3.15 Å", "S2": "1 Cu at 2.33 Å, 2 La at 2.88 Å and 3 Ba (2 at 3.21 and 1 at 3.79 Å)"}, "lowest_mixture_of_other_formulas": [{"formula": "LaCuS2", "space_group": "Pnma", "share_of_atoms": 0.667, "formation_energy_eV_per_atom": -1.718, "structure_is_from": "our own calculations"}, {"formula": "BaS", "space_group": "Fm-3m", "share_of_atoms": 0.333, "formation_energy_eV_per_atom": -2.448, "structure_is_from": "the Materials Project"}], "energy_above_that_mixture_meV_per_atom": -37}, "notes_on_the_results": {"notes": ["Through its 8 S, Ba shares faces with 2 Ba, edges with 4 Ba, 6 La and 3 Cu, and corners with 4 La and 4 Cu. Through its 6 S, La shares edges with 6 Ba, 2 La and 4 Cu, and corners with 4 Ba and 2 La (La–S–La 144°). Through its 4 S, Cu shares edges with 3 Ba and 4 La, and corners with 4 Ba and 2 Cu (Cu–S–Cu 114°).", "The crystal lies 19 meV per atom above another structure of this formula, one from the Materials Project in space group Pnma. That structure has a formation energy of −2.018 eV per atom and 23.4 Å³ per atom, and is listed with 24 atoms in its primitive cell. On its own mesh of k-points, that structure's gap is 1.2 eV in r²SCAN+rVV10. The Materials Project or the COD lists a sample in that space group.", "The relaxed crystal is itself among the listed phases, one built by analogy with a form of BaGdCuS₃.", "No moments survive from a start with parallel spins.", "The band gap is indirect, from Γ to the zone-boundary point k = (0, 1, 0). The least direct gap lies at the zone-boundary point k = (0, 1, 0). Here k is in the reciprocal axes of the conventional cell."], "on_the_method": {"known_error": "On compounds with a large volume per atom in our tests, it missed measured formation enthalpies by 0.06 eV per atom and volumes by 1.7% on average. Its competing phases and elements may have used any of our builds. Put on one zero, their energies agreed within 0.13 meV per atom in nine of ten, but about one magnetic run in fifty ended in another state."}}, "run_times": {"relaxation_and_ground_state": ["The learned potential PET-MAD, first guess at the structure, which DFT may not use (12 atoms): 13 s on 4 vCPUs (AMD EPYC).", "r²SCAN+rVV10 single point, 2 runs (12 atoms): 10 s (48 k-points, spin-polarised) and 11 s (144 k-points) on 4 vCPUs (AMD EPYC).", "r²SCAN+rVV10 relaxation (12 atoms, 48 k-points, 5 steps): 10 s on 16 vCPUs (AMD EPYC).", "r²SCAN+rVV10 single point with band energies (12 atoms, 48 k-points, bands at 52 k-points): 9 s on 16 vCPUs (AMD EPYC).", "r²SCAN+rVV10 single point with band energies (12 atoms, 48 k-points, bands at 8 k-points): 16 s on 4 vCPUs (Intel Xeon).", "Together these used 8.4 vCPU-minutes."]}}